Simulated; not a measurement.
{"fragment": "CHCHCHCCHCO", "formula": "C6H4O", "face": "Ir(111)", "about": "Part of a network of reactions for the thermal atomic layer deposition of Ir on itself. The slab was cut from the crystal at rev-vdW-DF2's lattice (a = 3.859 Å), and is 11.1 Å thick, with its lowest 67% of atoms held. In rev-vdW-DF2's tests of this slab with Cl, CO and an adatom, a finer k-mesh than the energies' moved an energy of adsorption by up to 0.02 eV (1.0%), a wider cell (where the site was the same) by 0.05 eV (2.3%), and more held layers by 0.06 eV (2.9%), where the percentages are of those energies' mean size.", "method": "Plane-wave PAW DFT. rev-vdW-DF2 made the structures and vibrations, from starts that learned potentials proposed, and r²SCAN+rVV10, optB88-vdW and RPBE are single points on those structures. optB88-vdW is close kin to rev-vdW-DF2, so their agreement shows little, and RPBE has no dispersion, so it binds large fragments too weakly. A star marks what is adsorbed. Each fragment is alone in its cell on a clean face, where a film that grows is crowded and rough. Energies are electronic, with no zero-point energy unless they say so. The slab is Ir96, with its lowest 64 atoms held, in a cell of 1.03 nm² by 27.5 Å, with a dipole correction. Its k-mesh is 2×2 shifted for structures and 3×3 shifted for energies, which are extrapolated from a Gaussian smearing of 0.2 eV. Each energy had a search for lower electronic states. rev-vdW-DF2's also tested for a magnet, and the other methods have spin only where it found one. Free molecules and solids were relaxed in rev-vdW-DF2 too, in cells and meshes of their own, and each method has one cutoff for them and the slab. Atoms count as bonded within 1.22 times the sum of their covalent radii plus 0.1 Å, and hollows of different stacking aren't told apart. Wavenumbers are with the slab held still, so by the reduced mass the stretch of a bond to one of its atoms is too low, by up to about half where that atom is much the lighter.", "search": "The learned potential PET-MAD relaxed 112 starts, which were made by docking it at random sites. It then tried 96 changes to the lowest. Another learned potential relaxed 144 more starts. DFT relaxed 5 of the proposed structures.", "known_errors": ["Against 9 binding energies of H, O and small molecules on Ru, Rh and Ir, derived from measurements, the mean absolute error was 0.33 eV (29% of the mean size) in rev-vdW-DF2, 0.49 (43%) in r²SCAN+rVV10, 0.33 (29%) in optB88-vdW and 0.29 (25%) in RPBE. In rev-vdW-DF2, all of them were too strong. RPBE's error is mostly that of NH₃ and two alkanes, which it binds too weakly or not at all. In rev-vdW-DF2, 7 differences between them of over 0.2 eV (0.61 on average) were 25% off, and 100% had the right sign. So rev-vdW-DF2 missed our pass mark (0.2 eV and 25%, with differences under 50% off and 85% right in sign). Trends between faces are barely tested. No measured case had a halogen, a precursor or a large ligand, or was on Mo or a compound.", "A random 75 early fragments were searched again, about three times as hard and from another seed. In rev-vdW-DF2 that found a state over 0.1 eV lower (3% of a mean formation energy) in 6 of them, by at most 0.8 eV. The larger ones among them had had about 50 to 65 starts on PET-MAD, where later ones have 112."], "first_starts_that_became_something_else_on_PET-MAD": {"cyclo[CCH(CO)CHCHCH]*": 5, "CCHCHCCHCO* + H*": 4, "CHCCHCCHCO* + H*": 3, "cyclo[C(O)CHCCHCHCH]*": 2, "others": 4}, "formation_energy_eV": {"reaction": "6 CH4(g) + H2O(g) → CHCHCHCCHCO* + 11 H2(g)", "rev-vdW-DF2": 5.59, "r²SCAN+rVV10": 6.03, "optB88-vdW": 5.79, "RPBE": 8.18, "range": "2.59 eV, 40% of their mean size (0.44 eV without RPBE)", "signs": "agree"}, "in_rev-vdW-DF2": {"bonded": "C to 2 Ir (×3); C to 1 Ir (×3); O to 1 Ir", "bonds_to_the_slab_Å": {"C1–Ir(s)": [2.04, 2.21], "C3–Ir(s)": [2.18], "C5–Ir(s)": [2.14], "C7–Ir(s)": [2.02, 2.45], "C8–Ir(s)": [2.21], "C10–Ir(s)": [2.04, 2.36], "O11–Ir(s)": [2.17]}, "own_bonds_Å": {"C1–C3": 1.44, "C3–C5": 1.5, "C5–C7": 1.47, "C7–C8": 1.44, "C8–C10": 1.46, "C10–O11": 1.3}, "bader_charge_e": -0.86, "bader_charges_e": {"C1": -0.24, "C3": -0.06, "C5": -0.07, "C7": -0.18, "C8": -0.09, "C10": 0.55, "O11": -1.01}, "work_function_eV": {"clean": 5.75, "with_it": 5.0}, "d_band_centre_of_the_bonded_atoms_when_clean_eV": -2.13, "largest_move_of_a_slab_atom_Å": 0.15, "wavenumbers_cm-1": "162 212 257 287 338 344 395 416 449 488 500 544 571 619 628 805 853 869 912 952 1070 1093 1115 1124 1194 1232 1286 1323 1335 2936 2957 2983 3022", "poses_and_their_eV_above_it_on_the_structures_mesh": [["C to 2 Ir (×3); C to 1 Ir (×3); O to 1 Ir", 0.0], ["C to 2 Ir; C to 1 Ir (×4); C to 3 Ir", 0.03], ["C to 3 Ir (×2); C to 1 Ir (×4)", 0.27], ["C to 2 Ir (×2); C to 1 Ir (×4)", 0.35], ["C to 1 Ir (×4); C to 3 Ir", 0.56]], "structure_Å": "C1 0.00 0.00 1.71; H2 0.77 -0.55 2.27; C3 -0.31 1.33 2.14; H4 0.34 1.79 2.90; C5 -1.71 1.87 2.04; H6 -2.42 1.44 2.77; C7 -1.87 3.28 1.68; C8 -2.98 4.07 2.14; H9 -3.64 3.70 2.94; C10 -3.21 5.44 1.68; O11 -4.26 6.08 2.10; Ir(s) 0.58 1.45 0.14; Ir(s) -0.88 -0.90 0.11; Ir(s) -2.25 1.43 0.02; Ir(s) -0.78 3.85 0.07; Ir(s) -3.62 3.79 0.04; Ir(s) -2.18 6.19 0.08; Ir(s) -4.96 6.21 0.05"}, "run_times": ["a search for a fragment's poses with the learned potential PET-MAD (107 atoms): 780 s on 16 vCPUs (AMD EPYC).", "relaxations with a learned potential, and not DFT (107 atoms): 19 s on one shared H100.", "rev-vdW-DF2 relaxation of a slab, 6 runs (96 to 107 atoms): 58 to 220 s each on 16 vCPUs (AMD EPYC).", "rev-vdW-DF2 single point on a slab, with a search for lower electronic states, 4 runs (96 to 107 atoms): 30 to 727 s each on 16 vCPUs (AMD EPYC).", "r²SCAN+rVV10 single point on a slab, with a search for lower electronic states, 2 runs (96 to 107 atoms): 206 to 391 s each on 16 vCPUs (AMD EPYC).", "optB88-vdW single point on a slab, with a search for lower electronic states, 2 runs (96 to 107 atoms): 52 to 133 s each on 16 vCPUs (AMD EPYC).", "RPBE single point on a slab, with a search for lower electronic states, 2 runs (96 to 107 atoms): 39 to 79 s each on 16 vCPUs (AMD EPYC).", "rev-vdW-DF2 force constants of an adsorbate by finite differences in the DFT code, 2 runs (107 atoms): 1,090 to 1,290 s each on 16 vCPUs (AMD EPYC)."]}